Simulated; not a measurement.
{"material": "amorphous Zn₅₄Ga₂₉Al₁₇ oxide", "nominal_atomic_percent": {"Al": 7.62, "Ga": 13.0, "O": 55.16, "Zn": 24.22}, "how_its_cells_were_made": "The learned potential PET-MAD-S 1.6 cooled 6 melts of about 97 atoms (starting temperature 3000 to 3700 K) at 66 to 230 K/ps, with its pressure corrected to DFT's, to 45% of their starting temperature, and then to 300 K in a few ps. VASP, in r²SCAN+rVV10 without spin, then relaxed each glass's atoms and volume at 0 K. Springs kept the hot anions from pairing. So fast a quench leaves more disorder than a real glass has, and the composition may really crystallise or unmix.", "cells": 6, "density": {"method": "The volume that VASP's r²SCAN+rVV10 gave after the learned potential's quench.", "known_error": "It was 4% from the measured density (root mean square) in 45 oxide glasses and dense films.", "g_per_cm3": 4.93}, "thermal_conductivity": {"method": "Calculated by the harmonic theory of Allen and Feldman, in r²SCAN+rVV10 without spin, by our plane-wave PAW DFT code. That relaxed each cell's atoms again at its volume, to 0.003 eV/Å, and found its force constants by perturbation theory, at 500 eV and Γ. They were interpolated to 4×4×4 wavevectors, with the long-ranged forces of the Born charges. A mode's diffusivity sums its couplings to the others by the heat flux, and we gave that sum's delta function a Gaussian's standard deviation of 1.1 meV, which is four spacings of the lower half of the modes. The modes have Bose–Einstein statistics, and the structure is frozen at every temperature. Anharmonicity, the long free paths of sound waves, any electrons' heat and a film's interfaces are left out.", "known_error": "It usually reads low, and it failed its check on films. For about 55 bulk oxide glasses at room temperature, it gave a median 0.8 of the measured value, and 0.65 to 1.1 for eight in ten. About a quarter of those were measured as diffusivities, which we multiplied by our own heat capacities. For 19 oxide and nitride films the median was 0.8 too, but that range was 0.5 to 1.6, and it predicted the changes between one laboratory's films no better than assuming none. In–Zn and In–Ga–Zn oxides read 0.45 to 0.75, and no oxide of Hf or Zr could be checked. Other temperatures are nearly unchecked, and the cold values can be much lower still, as Si₃N₄'s was at 100 K.", "numerical_tests": "In tests on three to fourteen oxide cells each, other k-points, a higher cutoff or HSE06 moved the value at 300 K by under 2%. Twice the atoms moved Al₂O₃'s by 2%, and SiO₂'s by −1 ± 8%. VASP's force constants, with our own sum, agreed within 3% in two cells.", "at_300_k_w_per_m_k": 0.757, "its_standard_error_over_the_cells": 0.01, "by_cell_at_300_k_w_per_m_k": {"1": 0.747, "2": 0.753, "3": 0.759, "4": 0.802, "5": 0.708, "6": 0.771}, "thermal_diffusivity_at_300_k_mm2_per_s": 0.293, "by_temperature_w_per_m_k": {"100 K": 0.44, "150 K": 0.569, "200 K": 0.655, "250 K": 0.715, "300 K": 0.757, "400 K": 0.809, "500 K": 0.839, "600 K": 0.856}}, "minimum_thermal_conductivity": {"method": "Cahill and Pohl's formula, for comparison, with the speeds of sound from Voigt's averages of VASP's r²SCAN+rVV10 elastic constants. For those a learned potential proposed how the ions follow a strain.", "known_error": "For about 75 oxides and nitrides, the value at 300 K was a median 1.0 times the measured one, and 0.7 to 1.6 for eight in ten. Such cells' Young's moduli average about a fifth under the measured ones, so the speeds are probably a tenth low.", "longitudinal_and_transverse_speeds_km_per_s": [5.33, 2.74], "at_300_k_w_per_m_k": 1.0, "at_high_temperature_w_per_m_k": 1.1}, "thermodynamics": {"method": "Our harmonic sums over the same r²SCAN+rVV10 modes of our DFT code, at constant volume.", "known_error": "They weren't checked against measurements. They leave out anharmonicity, expansion, the glass transition and the configurational entropy.", "heat_capacity_j_per_g_k": {"100 K": 0.232, "150 K": 0.335, "200 K": 0.417, "250 K": 0.479, "300 K": 0.525, "400 K": 0.585, "500 K": 0.619, "600 K": 0.64}, "vibrational_entropy_at_300_k_j_per_k_and_mole_of_atoms": 20.6, "zero_point_energy_mev_per_atom": 68.2}, "vibrations": {"method": "Our sums over the same harmonic r²SCAN+rVV10 modes and Allen–Feldman diffusivities of our DFT code, with the cells pooled. A participation ratio is 1 where all atoms share a mode's energy equally.", "known_error": "They weren't checked against measurements. In four cells of various glasses, VASP's wavenumbers agreed within about 5 cm⁻¹ (root mean square). So small a cell describes the lowest band poorly, and overstates a localised mode's participation ratio.", "columns": ["per cent of the modes", "their mean diffusivity in mm²/s", "per cent of the conductivity at 300 K", "their mean participation ratio at Γ", "per cent of the infrared intensity at Γ, by the Born charges of every cell"], "by_wavenumber_per_cm": {"0 to 50": [1.5, 0.872, 6.0, 0.15, 0.2], "50 to 100": [8.8, 0.445, 17.6, 0.28, 1.0], "100 to 150": [11.8, 0.396, 20.6, 0.33, 2.0], "150 to 200": [9.7, 0.365, 15.2, 0.39, 2.9], "200 to 250": [7.9, 0.306, 10.0, 0.39, 4.4], "250 to 300": [7.2, 0.241, 6.8, 0.38, 5.0], "300 to 350": [5.9, 0.189, 4.2, 0.33, 5.1], "350 to 400": [5.9, 0.186, 3.9, 0.29, 8.5], "400 to 450": [5.2, 0.167, 2.8, 0.24, 8.5], "450 to 500": [5.3, 0.166, 2.6, 0.22, 10.5], "500 to 550": [5.4, 0.18, 2.6, 0.21, 11.1], "550 to 600": [5.4, 0.186, 2.5, 0.2, 9.5], "600 to 650": [5.2, 0.161, 1.9, 0.18, 8.7], "650 to 700": [4.4, 0.144, 1.3, 0.15, 5.8], "700 to 750": [4.0, 0.13, 0.9, 0.13, 5.6], "750 to 800": [3.0, 0.122, 0.6, 0.11, 5.1], "800 to 850": [2.1, 0.124, 0.4, 0.07, 4.2], "850 to 900": [0.9, 0.071, 0.1, 0.05, 1.5], "900 to 950": [0.3, 0.063, 0.0, 0.04, 0.6]}}, "dielectric_response": {"method": "Perturbation theory in r²SCAN+rVV10 by our DFT code, on a shifted 2×2×2 mesh, with the ions' part from the harmonic modes at Γ. One soft mode can dominate that part in a cell, so these are medians over every cell.", "known_error": "These weren't themselves checked against measurements. In 356 oxide cells both constants were a median 2% above those of a method in VASP, whose static constant erred by about 25% against measured oxides. That one was 1.6 to 1.8 times too high for five of nine films with much La or Zr, and only 0.4 to 0.6 of the four highest measured constants, those of Nb₂O₅, SrTa₂O₆, LaLuO₃ and a bismuth borate.", "electronic_dielectric_constant": 3.62, "static_dielectric_constant": 11.5, "mean_born_charges_e": {"Al": 2.73, "Ga": 2.83, "O": -1.96, "Zn": 2.07}}, "notes_on_the_results": {"remarks": ["1 of the 6 melts showed Bragg peaks at first, and ended amorphous only when cooled again, faster."]}, "run_times": ["r²SCAN+rVV10 relaxation, perturbation theory with a field and Allen–Feldman sums in our DFT code, 6 runs (96 to 98 atoms): 453 to 599 s each on 16 vCPUs (AMD EPYC)."]}